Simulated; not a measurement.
{"formula": "Na2Cu2B12O21", "space_group": "C2/c", "property": "effective masses", "method": {"name": "r²SCAN without spin–orbit coupling or phonons, as the bare bands' conductivity masses, averaged over each edge's carriers at 300 K", "program": "The DFT code and BoltzTraP2 26.3.1"}, "notes": ["A carrier's mass is the harmonic mean over directions.", "The distance to the next band is the least at one k-point, among the states within 0.1 eV of the edge.", "The moments are held in their order, which a real crystal may have lost at 300 K. Another order, even of nearly the same energy, can halve or double a heavy mass.", "Values are capped at 50 mₑ. A heavier mass is only rough, and the interpolation's noise can make it far too light.", "The remaining notes are on the crystal's structure and ground state.", "r²SCAN can choose the wrong magnetic order, or give one to a crystal that really has none."], "caution": "Some of these results are doubtful; see the notes after them.", "values": {"electron_mass_mₑ": "over 50", "electron_masses_by_direction_mₑ": {"at 3° from c": "over 50", "at 3° from the normal to the bc plane": "over 50", "along b": "over 50"}, "electron_density_of_states_mass_mₑ": 19, "effective_density_of_conduction_states_at_300_K_per_cm3": 2.1e+21, "distance_to_the_next_conduction_band_of_its_spin_eV": 0.0, "hole_mass_mₑ": 27, "hole_masses_by_direction_mₑ": {"along b": 9.5, "at 11° from c": "over 50", "at 11° from the normal to the bc plane": "over 50"}, "hole_density_of_states_mass_mₑ": 14, "effective_density_of_valence_states_at_300_K_per_cm3": 1.3e+21, "distance_to_the_next_valence_band_of_its_spin_eV": 0.0}, "structure": {"cell": {"a": 23.521, "b": 4.689, "c": 17.313, "beta": 125.22}, "sites": [["Na", "8f", 0.1356, 0.0921, 0.4901], ["Cu", "8f", 0.0484, 0.01, 0.1073], ["B", "8f", 0.0152, 0.4071, 0.8275], ["B", "8f", 0.0572, 0.4424, 0.9914], ["B", "8f", 0.0869, 0.114, 0.7973], ["B", "8f", 0.1616, 0.4267, 0.1534], ["B", "8f", 0.165, 0.239, 0.2934], ["B", "8f", 0.2474, 0.4139, 0.8161], ["O", "4e", 0, 0.4258, 0.25], ["O", "8f", 0.0305, 0.4226, 0.4067], ["O", "8f", 0.0367, 0.1752, 0.9956], ["O", "8f", 0.0489, 0.2043, 0.7047], ["O", "8f", 0.0739, 0.21, 0.8593], ["O", "8f", 0.1068, 0.416, 0.572], ["O", "8f", 0.1317, 0.2458, 0.1968], ["O", "8f", 0.1424, 0.0702, 0.3347], ["O", "8f", 0.1927, 0.2285, 0.1217], ["O", "8f", 0.2103, 0.3712, 0.7217], ["O", "8f", 0.2221, 0.4044, 0.3535]], "relaxed_in": "r²SCAN", "starting_structure": "a calculated one from the Materials Project"}, "ground_state": {"method": "r²SCAN", "program": "dft", "energy_above_hull_meV_per_atom": 4, "magnetic_order": "antiferromagnetic"}, "notes_on_the_results": {"notes": ["Electrons: 77 mₑ at 3° from c, 410 at 3° from the normal to the bc plane and 610 along b, with a harmonic mean of 180. Their density-of-states mass, with all bands and valleys, is 18.9 mₑ. At the edge's own wavevector, the next band of its spin lies 0.02 eV higher. Among the states within 0.1 eV of the edge, that vertical distance falls to zero.", "Holes: 9.47 mₑ along b, 360 at 11° from c and 830 at 11° from the normal to the bc plane, with a harmonic mean of 27.4. Their density-of-states mass, with all bands and valleys, is 13.7 mₑ. At the edge's own wavevector, the next band of its spin lies 0.01 eV lower. Among the states within 0.1 eV of the edge, that vertical distance falls to zero.", "The gap of these bands, 2.05 eV, is well under HSE06's, 4.57, but HSE06 can overstate the gaps of such compounds, so either may be the nearer.", "The magnetic cell is twice as large as the crystal's primitive cell. That folds the bands, so the next band can be the same one, brought from another wavevector.", "The interpolation failed our checks on a uniform k-mesh of 45 points, so these masses are from one of 100, with any finer points near the band edges.", "A check of the slopes at some points suggests that the interpolation makes the electrons about 11% too heavy.", "The remaining notes are on the crystal's structure and ground state.", "Without a U, the gap in r²SCAN of a compound with moments on an open d shell can be several times too narrow."], "on_the_method": {"known_error": "We have no test on magnets or on bands as narrow as its electrons' and holes', whose masses depend strongly on the functional, and whose real carriers often hop as small polarons."}}, "run_times": {"this_property": ["r²SCAN single point with band energies, 20 runs (148 atoms, 30 k-points, spin-polarised): from 3.4 min (bands at 32 k-points) to 11 min (bands at 108 k-points) on 16 vCPUs (AMD EPYC), summing to 2.5 h.", "BoltzTraP2, band interpolation and Boltzmann transport, 2 runs (148 atoms, 28 bands): 5 s (23 irreducible k-points) and 10 s (495 irreducible k-points) on 4 vCPUs (AMD EPYC).", "Together these used 41 vCPU-hours."]}}